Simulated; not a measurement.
{"material": "amorphous Al₀.₉Sn₀.₁O₁.₅₅ on GaN", "family": "amorphous insulators on GaN and silicon carbide", "design": {"channel": "GaN", "host": "Al", "guest": "Sn", "share": 0.1, "nitrogen": 0}, "what": "one periodic stack of amorphous Al₀.₉Sn₀.₁O₁.₅₅ and GaN(0001), with two interfaces", "formula": "Al46Ga120Sn5H18N120O88", "method": "Quenched from the melt with the learned potential PET-MAD, and partly relaxed in r²SCAN with the channel's inner planes held. The barriers use this stack's line-up, HSE06 edges for the channel, and dielectric-dependent PBE0 edges for the vibrating glass. The channel is two mirrored halves, whose backs are capped with hydrogen and face each other across a gap.", "check_against_measurements": {"summary": "Barriers for holes were compared with 18 photoemission values from three groups, mostly of simple oxides on GaN. A change of insulator within one group's values was 0.63 eV off, against 1.03 eV for predicting no change, but among the metal oxides alone it was hardly better than predicting no change. Barriers for electrons failed the same check (1.6 eV off, no better than no change), and oxynitrides, the interface's own dipole and the other properties are unchecked.", "properties": {"barrier for holes": {"bar": "missed, with an error in a change of 0.63 eV, where 0.5 was allowed and predicting no change gives 1.03", "least_change_taken_as_resolved": "0.65 eV"}}, "failed": {"barrier for electrons": "an error in a change of 1.63 eV, against a bar of 0.50 and 1.60 for predicting no change"}}, "known_limit": "Against 12 measured cases on GaN and SiC, ten of this method's conduction edges were within about 0.8 eV, as often high as low. MgO's was about 3 eV too low, and that of an oxide of Al and Ti 1.5 eV too high. So a change in the barrier for electrons between insulators was no better than predicting none.", "caveats": ["By our own rule, a cell is partly crystallised if its cations' strongest Bragg peak is over half a perfect crystal's. Glassy ones have 0.15 to 0.4 of it, and some lie between.", "The hybrid's gaps of these glasses can miss those of real films by about 2 eV either way. Silica's is 9.9 eV against a measured 8.9 (Afanas'ev and Stesmans, 2000), and MgO's barriers on GaN are 2.3 eV for holes and 0.1 for electrons, against a measured 1.2 and 2.8 (Supardan and colleagues, 2019)."], "against_photoemission": "This very pair wasn't compared. In the check's Al₂O₃ on GaN, the insulator's conduction edge over the channel's valence edge is 0.13 eV above the median of 3 series of measurements (whose values span 0.8 eV), and the barrier for holes is within 0.1 eV of the median of 2 series of measurements (whose values span 0.8 eV). This design may miss by another amount.", "quench_ps": 13.8, "partly_crystallised": false, "strongest_bragg_peak_of_the_cations": 0.188, "barriers_ev": {"electrons": 1.43, "holes": 1.453}, "r2scan_gap_at_one_k_point_ev": 2.148, "largest_force_left_ev_angstrom": 0.057, "structure_from_learned_potential": {"lattice_angstrom": [[9.567, 5.524, 0.0], [-9.567, 5.524, 0.0], [0.0, 0.0, 45.523]], "sites_fractional": [["Ga", 0.0035, 0.497, 0.6187], ["Ga", 0.1648, 0.8349, 0.6145], ["Ga", 0.9994, 0.9995, 0.6131], ["Ga", 0.1642, 0.3295, 0.6146], ["Ga", 0.3314, 0.6678, 0.617], ["Ga", 0.3383, 0.1649, 0.6166], ["Ga", 0.5009, 0.4996, 0.6166], ["Ga", 0.6637, 0.8265, 0.6167], ["Ga", 0.4972, 0.994, 0.6147], ["Ga", 0.6684, 0.3312, 0.6165], ["Ga", 0.8382, 0.6702, 0.62], ["Ga", 0.8329, 0.1657, 0.6151], ["N", 0.1642, 0.6653, 0.6029], ["N", 0.3335, 0.9998, 0.6012], ["N", 0.1716, 0.1662, 0.6015], ["N", 0.3321, 0.5004, 0.603], ["N", 0.4979, 0.8289, 0.6018], ["N", 0.5032, 0.3339, 0.6026], ["N", 0.6691, 0.6618, 0.6028], ["N", 0.8292, 0.9967, 0.602], ["N", 0.6647, 0.1623, 0.602], ["N", 0.8369, 0.5003, 0.6046], ["N", 0.9991, 0.8329, 0.601], ["N", 0.0004, 0.3326, 0.6013], ["Ga", 0.166, 0.6658, 0.5597], ["Ga", 0.3332, 0.0004, 0.5588], ["Ga", 0.168, 0.1668, 0.5589], ["Ga", 0.3336, 0.5006, 0.5596], ["Ga", 0.4998, 0.8324, 0.5592], ["Ga", 0.5006, 0.3336, 0.5596], ["Ga", 0.6678, 0.6658, 0.56], ["Ga", 0.832, 0.9993, 0.5591], ["Ga", 0.6664, 0.1662, 0.5591], ["Ga", 0.8344, 0.501, 0.5607], ["Ga", 0.9992, 0.8323, 0.5588], ["Ga", 0.0001, 0.3339, 0.5589], ["N", 0.0, 0.5, 0.5452], ["N", 0.1667, 0.8333, 0.5452], ["N", 0.0, 0.0, 0.5452], ["N", 0.1667, 0.3333, 0.5452], ["N", 0.3333, 0.6667, 0.5452], ["N", 0.3333, 0.1667, 0.5452], ["N", 0.5, 0.5, 0.5452], ["N", 0.6667, 0.8333, 0.5452], ["N", 0.5, 0.0, 0.5452], ["N", 0.6667, 0.3333, 0.5452], ["N", 0.8333, 0.6667, 0.5452], ["N", 0.8333, 0.1667, 0.5452], ["Ga", 0.0, 0.5, 0.5022], ["Ga", 0.1667, 0.8333, 0.5022], ["Ga", 0.0, 0.0, 0.5022], ["Ga", 0.1667, 0.3333, 0.5022], ["Ga", 0.3333, 0.6667, 0.5022], ["Ga", 0.3333, 0.1667, 0.5022], ["Ga", 0.5, 0.5, 0.5022], ["Ga", 0.6667, 0.8333, 0.5022], ["Ga", 0.5, 0.0, 0.5022], ["Ga", 0.6667, 0.3333, 0.5022], ["Ga", 0.8333, 0.6667, 0.5022], ["Ga", 0.8333, 0.1667, 0.5022], ["N", 0.1667, 0.6667, 0.4882], ["N", 0.3333, 1.0, 0.4882], ["N", 0.1667, 0.1667, 0.4882], ["N", 0.3333, 0.5, 0.4882], ["N", 0.5, 0.8333, 0.4882], ["N", 0.5, 0.3333, 0.4882], ["N", 0.6667, 0.6667, 0.4882], ["N", 0.8333, 1.0, 0.4882], ["N", 0.6667, 0.1667, 0.4882], ["N", 0.8333, 0.5, 0.4882], ["N", 0.0, 0.8333, 0.4882], ["N", 1.0, 0.3333, 0.4882], ["Ga", 0.1667, 0.6667, 0.4452], ["Ga", 0.3333, 1.0, 0.4452], ["Ga", 0.1667, 0.1667, 0.4452], ["Ga", 0.3333, 0.5, 0.4452], ["Ga", 0.5, 0.8333, 0.4452], ["Ga", 0.5, 0.3333, 0.4452], ["Ga", 0.6667, 0.6667, 0.4452], ["Ga", 0.8333, 1.0, 0.4452], ["Ga", 0.6667, 0.1667, 0.4452], ["Ga", 0.8333, 0.5, 0.4452], ["Ga", 0.0, 0.8333, 0.4452], ["Ga", 1.0, 0.3333, 0.4452], ["N", 0.0, 0.5, 0.4311], ["N", 0.1667, 0.8333, 0.4311], ["N", 0.0, 0.0, 0.4311], ["N", 0.1667, 0.3333, 0.4311], ["N", 0.3333, 0.6667, 0.4311], ["N", 0.3333, 0.1667, 0.4311], ["N", 0.5, 0.5, 0.4311], ["N", 0.6667, 0.8333, 0.4311], ["N", 0.5, 0.0, 0.4311], ["N", 0.6667, 0.3333, 0.4311], ["N", 0.8333, 0.6667, 0.4311], ["N", 0.8333, 0.1667, 0.4311], ["Ga", 0.0, 0.5, 0.3881], ["Ga", 0.1667, 0.8333, 0.3881], ["Ga", 0.0, 0.0, 0.3881], ["Ga", 0.1667, 0.3333, 0.3881], ["Ga", 0.3333, 0.6667, 0.3881], ["Ga", 0.3333, 0.1667, 0.3881], ["Ga", 0.5, 0.5, 0.3881], ["Ga", 0.6667, 0.8333, 0.3881], ["Ga", 0.5, 0.0, 0.3881], ["Ga", 0.6667, 0.3333, 0.3881], ["Ga", 0.8333, 0.6667, 0.3881], ["Ga", 0.8333, 0.1667, 0.3881], ["N", 0.1667, 0.6667, 0.3741], ["N", 0.3333, 1.0, 0.3741], ["N", 0.1667, 0.1667, 0.3741], ["N", 0.3333, 0.5, 0.3741], ["N", 0.5, 0.8333, 0.3741], ["N", 0.5, 0.3333, 0.3741], ["N", 0.6667, 0.6667, 0.3741], ["N", 0.8333, 1.0, 0.3741], ["N", 0.6667, 0.1667, 0.3741], ["N", 0.8333, 0.5, 0.3741], ["N", 0.0, 0.8333, 0.3741], ["N", 1.0, 0.3333, 0.3741], ["H", 0.3333, 1.0, 0.3517], ["H", 0.1667, 0.1667, 0.3517], ["H", 0.3333, 0.5, 0.3517], ["H", 0.5, 0.8333, 0.3517], ["H", 0.6667, 0.6667, 0.3517], ["H", 0.6667, 0.1667, 0.3517], ["H", 0.8333, 0.5, 0.3517], ["H", 0.0, 0.8333, 0.3517], ["H", 1.0, 0.3333, 0.3517], ["Ga", 0.9964, 0.4943, 0.0008], ["Ga", 0.1651, 0.8348, 0.9996], ["Ga", 0.9979, 0.9957, 0.9987], ["Ga", 0.1692, 0.3364, 0.9967], ["Ga", 0.334, 0.6611, 0.0029], ["Ga", 0.3331, 0.1642, 0.9994], ["Ga", 0.5005, 0.4899, 0.9985], ["Ga", 0.669, 0.8337, 0.0032], ["Ga", 0.4948, 0.998, 0.003], ["Ga", 0.6669, 0.3276, 0.0008], ["Ga", 0.8249, 0.6623, 0.9967], ["Ga", 0.8386, 0.1654, 0.0041], ["N", 0.165, 0.6655, 0.0127], ["N", 0.3284, 0.9978, 0.0154], ["N", 0.1646, 0.1651, 0.0115], ["N", 0.3372, 0.4951, 0.0143], ["N", 0.4999, 0.832, 0.0155], ["N", 0.4999, 0.3264, 0.0147], ["N", 0.6625, 0.6623, 0.0133], ["N", 0.8367, 0.9976, 0.0155], ["N", 0.6669, 0.1614, 0.0151], ["N", 0.8303, 0.4997, 0.0133], ["N", 0.9941, 0.8273, 0.0129], ["N", 0.0052, 0.3344, 0.0153], ["Ga", 0.1662, 0.667, 0.0567], ["Ga", 0.3321, 0.0, 0.0576], ["Ga", 0.1663, 0.1669, 0.0557], ["Ga", 0.334, 0.4981, 0.0568], ["Ga", 0.5001, 0.8332, 0.058], ["Ga", 0.4997, 0.3324, 0.0571], ["Ga", 0.6661, 0.6648, 0.0566], ["Ga", 0.8346, 0.9996, 0.058], ["Ga", 0.6666, 0.1664, 0.0578], ["Ga", 0.8328, 0.5007, 0.0565], ["Ga", 0.9986, 0.8322, 0.0562], ["Ga", 0.0024, 0.3345, 0.0575], ["N", 0.0, 0.5, 0.0711], ["N", 0.1667, 0.8333, 0.0711], ["N", 0.0, 0.0, 0.0711], ["N", 0.1667, 0.3333, 0.0711], ["N", 0.3333, 0.6667, 0.0711], ["N", 0.3333, 0.1667, 0.0711], ["N", 0.5, 0.5, 0.0711], ["N", 0.6667, 0.8333, 0.0711], ["N", 0.5, 0.0, 0.0711], ["N", 0.6667, 0.3333, 0.0711], ["N", 0.8333, 0.6667, 0.0711], ["N", 0.8333, 0.1667, 0.0711], ["Ga", 0.0, 0.5, 0.1141], ["Ga", 0.1667, 0.8333, 0.1141], ["Ga", 0.0, 0.0, 0.1141], ["Ga", 0.1667, 0.3333, 0.1141], ["Ga", 0.3333, 0.6667, 0.1141], ["Ga", 0.3333, 0.1667, 0.1141], ["Ga", 0.5, 0.5, 0.1141], ["Ga", 0.6667, 0.8333, 0.1141], ["Ga", 0.5, 0.0, 0.1141], ["Ga", 0.6667, 0.3333, 0.1141], ["Ga", 0.8333, 0.6667, 0.1141], ["Ga", 0.8333, 0.1667, 0.1141], ["N", 0.1667, 0.6667, 0.1282], ["N", 0.3333, 1.0, 0.1282], ["N", 0.1667, 0.1667, 0.1282], ["N", 0.3333, 0.5, 0.1282], ["N", 0.5, 0.8333, 0.1282], ["N", 0.5, 0.3333, 0.1282], ["N", 0.6667, 0.6667, 0.1282], ["N", 0.8333, 1.0, 0.1282], ["N", 0.6667, 0.1667, 0.1282], ["N", 0.8333, 0.5, 0.1282], ["N", 0.0, 0.8333, 0.1282], ["N", 1.0, 0.3333, 0.1282], ["Ga", 0.1667, 0.6667, 0.1712], ["Ga", 0.3333, 1.0, 0.1712], ["Ga", 0.1667, 0.1667, 0.1712], ["Ga", 0.3333, 0.5, 0.1712], ["Ga", 0.5, 0.8333, 0.1712], ["Ga", 0.5, 0.3333, 0.1712], ["Ga", 0.6667, 0.6667, 0.1712], ["Ga", 0.8333, 1.0, 0.1712], ["Ga", 0.6667, 0.1667, 0.1712], ["Ga", 0.8333, 0.5, 0.1712], ["Ga", 0.0, 0.8333, 0.1712], ["Ga", 1.0, 0.3333, 0.1712], ["N", 0.0, 0.5, 0.1852], ["N", 0.1667, 0.8333, 0.1852], ["N", 0.0, 0.0, 0.1852], ["N", 0.1667, 0.3333, 0.1852], ["N", 0.3333, 0.6667, 0.1852], ["N", 0.3333, 0.1667, 0.1852], ["N", 0.5, 0.5, 0.1852], ["N", 0.6667, 0.8333, 0.1852], ["N", 0.5, 0.0, 0.1852], ["N", 0.6667, 0.3333, 0.1852], ["N", 0.8333, 0.6667, 0.1852], ["N", 0.8333, 0.1667, 0.1852], ["Ga", 0.0, 0.5, 0.2282], ["Ga", 0.1667, 0.8333, 0.2282], ["Ga", 0.0, 0.0, 0.2282], ["Ga", 0.1667, 0.3333, 0.2282], ["Ga", 0.3333, 0.6667, 0.2282], ["Ga", 0.3333, 0.1667, 0.2282], ["Ga", 0.5, 0.5, 0.2282], ["Ga", 0.6667, 0.8333, 0.2282], ["Ga", 0.5, 0.0, 0.2282], ["Ga", 0.6667, 0.3333, 0.2282], ["Ga", 0.8333, 0.6667, 0.2282], ["Ga", 0.8333, 0.1667, 0.2282], ["N", 0.1667, 0.6667, 0.2423], ["N", 0.3333, 1.0, 0.2423], ["N", 0.1667, 0.1667, 0.2423], ["N", 0.3333, 0.5, 0.2423], ["N", 0.5, 0.8333, 0.2423], ["N", 0.5, 0.3333, 0.2423], ["N", 0.6667, 0.6667, 0.2423], ["N", 0.8333, 1.0, 0.2423], ["N", 0.6667, 0.1667, 0.2423], ["N", 0.8333, 0.5, 0.2423], ["N", 0.0, 0.8333, 0.2423], ["N", 1.0, 0.3333, 0.2423], ["H", 0.3333, 1.0, 0.2647], ["H", 0.1667, 0.1667, 0.2647], ["H", 0.3333, 0.5, 0.2647], ["H", 0.5, 0.8333, 0.2647], ["H", 0.6667, 0.6667, 0.2647], ["H", 0.6667, 0.1667, 0.2647], ["H", 0.8333, 0.5, 0.2647], ["H", 0.0, 0.8333, 0.2647], ["H", 1.0, 0.3333, 0.2647], ["Al", 0.0872, 0.5842, 0.8351], ["O", 0.3109, 0.877, 0.9087], ["O", 0.3667, 0.6712, 0.9627], ["O", 0.3713, 0.1937, 0.6579], ["Sn", 0.2893, 0.2176, 0.8505], ["Al", 0.9882, 0.1481, 0.67], ["O", 0.6349, 0.3993, 0.8215], ["O", 0.6877, 0.1852, 0.8095], ["Al", 0.8747, 0.2922, 0.8168], ["O", 0.8139, 0.6826, 0.9558], ["Al", 0.4925, 0.9919, 0.8985], ["O", 0.6262, 0.4219, 0.9129], ["Al", 0.5251, 0.2832, 0.94], ["O", 0.1869, 0.5773, 0.9161], ["O", 0.4192, 0.1535, 0.8415], ["O", 0.5741, 0.0065, 0.8643], ["O", 0.3873, 0.7272, 0.8704], ["O", 0.0129, 0.4625, 0.6591], ["O", 0.0025, 0.0079, 0.6539], ["O", 0.6271, 0.7993, 0.86], ["Al", 0.8407, 0.3287, 0.6758], ["Al", 0.2943, 0.5246, 0.9374], ["Al", 0.5062, 0.8153, 0.8358], ["Al", 0.498, 0.835, 0.9511], ["Sn", 0.7756, 0.1297, 0.875], ["O", 0.5342, 0.2499, 0.7159], ["O", 0.5895, 0.035, 0.753], ["O", 0.8745, 0.3936, 0.9109], ["O", 0.188, 0.1933, 0.8874], ["O", 0.3922, 0.6362, 0.8175], ["O", 0.4525, 0.5783, 0.9181], ["O", 0.8859, 0.0325, 0.8945], ["O", 0.4212, 0.4105, 0.7387], ["O", 0.9927, 0.6737, 0.919], ["O", 0.4578, 0.9706, 0.6549], ["Al", 0.0955, 0.0967, 0.7237], ["O", 0.9053, 0.1968, 0.8436], ["O", 0.1131, 0.7058, 0.8649], ["Al", 0.4491, 0.8793, 0.7366], ["O", 0.4483, 0.9541, 0.9633], ["Al", 0.9865, 0.7399, 0.8826], ["O", 0.2307, 0.485, 0.7627], ["O", 0.2528, 0.0846, 0.7437], ["O", 0.0393, 0.8992, 0.9053], ["O", 0.9251, 0.7013, 0.8071], ["O", 0.8344, 0.2718, 0.7472], ["Al", 0.785, 0.8915, 0.7839], ["O", 0.7768, 0.9666, 0.7489], ["O", 0.8568, 0.4551, 0.7048], ["O", 0.3578, 0.9429, 0.7058], ["O", 0.1551, 0.9021, 0.7955], ["Al", 0.741, 0.7348, 0.8635], ["O", 0.2071, 0.2895, 0.8172], ["O", 0.9481, 0.1073, 0.7068], ["O", 0.6699, 0.2905, 0.9606], ["O", 0.681, 0.3007, 0.6564], ["O", 0.9592, 0.9954, 0.7974], ["Al", 0.7541, 0.4201, 0.8899], ["O", 0.4137, 0.4359, 0.8486], ["O", 0.0843, 0.944, 0.705], ["O", 0.8318, 0.5763, 0.8692], ["O", 0.2488, 0.247, 0.7048], ["Al", 0.5946, 0.2334, 0.8349], ["O", 0.7037, 0.2767, 0.8667], ["O", 0.3112, 0.6793, 0.6583], ["O", 0.6968, 0.7062, 0.9018], ["Sn", 0.5203, 0.137, 0.6807], ["O", 0.5439, 0.8683, 0.9145], ["Al", 0.6307, 0.5749, 0.9301], ["Al", 0.2887, 0.8215, 0.6747], ["Al", 0.3299, 0.9932, 0.941], ["O", 0.6928, 0.4522, 0.7534], ["Al", 0.0005, 0.6035, 0.7227], ["O", 0.6418, 0.7994, 0.6556], ["O", 0.1587, 0.8739, 0.9594], ["O", 0.037, 0.7596, 0.7426], ["Al", 0.0714, 0.1893, 0.7912], ["Al", 0.0201, 0.8683, 0.6703], ["O", 0.9095, 0.4655, 0.8246], ["Al", 0.1625, 0.5258, 0.6857], ["Al", 0.6041, 0.0193, 0.7915], ["O", 0.6163, 0.6478, 0.7168], ["O", 0.4787, 0.752, 0.7586], ["O", 0.9881, 0.2924, 0.7902], ["O", 0.0007, 0.5362, 0.7586], ["Al", 0.3908, 0.6001, 0.7795], ["O", 0.6666, 0.9127, 0.8067], ["O", 0.1459, 0.4812, 0.8497], ["Sn", 0.828, 0.0134, 0.9371], ["Al", 0.8138, 0.2851, 0.9437], ["Al", 0.0347, 0.6927, 0.7792], ["O", 0.8808, 0.7111, 0.6584], ["O", 0.5353, 0.4562, 0.9601], ["Al", 0.6382, 0.7936, 0.7377], ["Al", 0.9897, 0.8174, 0.9405], ["Al", 0.0257, 0.3899, 0.7553], ["O", 0.9214, 0.833, 0.8575], ["O", 0.155, 0.6752, 0.6999], ["Al", 0.0229, 0.8939, 0.8186], ["O", 0.666, 0.869, 0.9625], ["Al", 0.5276, 0.7246, 0.8927], ["Al", 0.2025, 0.9129, 0.7322], ["O", 0.1683, 0.8568, 0.6553], ["O", 0.6946, 0.6377, 0.8317], ["Al", 0.2853, 0.8597, 0.7954], ["O", 0.7145, 0.7297, 0.766], ["O", 0.3645, 0.1578, 0.9596], ["O", 0.8653, 0.1889, 0.6554], ["O", 0.7352, 0.127, 0.9184], ["Al", 0.2456, 0.716, 0.8891], ["O", 0.9634, 0.9659, 0.9573], ["O", 0.1976, 0.3777, 0.9581], ["O", 0.4771, 0.126, 0.9171], ["O", 0.1153, 0.2151, 0.7533], ["O", 0.1652, 0.6811, 0.8033], ["Al", 0.2774, 0.4668, 0.8343], ["Al", 0.3831, 0.2434, 0.7305], ["O", 0.4639, 0.4822, 0.6573], ["Al", 0.3202, 0.3197, 0.6702], ["O", 0.1576, 0.295, 0.6556], ["Al", 0.6025, 0.5429, 0.752], ["Al", 0.7747, 0.1074, 0.7299], ["O", 0.4936, 0.5171, 0.7858], ["Al", 0.7273, 0.3433, 0.732], ["O", 0.5452, 0.8408, 0.7088], ["O", 0.4449, 0.9158, 0.8121], ["O", 0.8662, 0.1756, 0.9638], ["Sn", 0.5078, 0.6651, 0.6829], ["Al", 0.5428, 0.4938, 0.8202], ["Al", 0.0415, 0.0233, 0.8801], ["Al", 0.0187, 0.5375, 0.9277], ["O", 0.1228, 0.0292, 0.8444], ["O", 0.9624, 0.4541, 0.9614], ["O", 0.7118, 0.1752, 0.7], ["O", 0.3034, 0.8611, 0.7568], ["O", 0.083, 0.3993, 0.7162], ["Al", 0.2491, 0.3976, 0.7306], ["O", 0.3183, 0.5198, 0.6981], ["Al", 0.8039, 0.5532, 0.828]]}, "structure_after_r2scan": {"lattice_angstrom": [[9.567, 5.524, 0.0], [-9.567, 5.524, 0.0], [0.0, 0.0, 45.523]], "sites_fractional": [["Ga", 0.0027, 0.4977, 0.6188], ["Ga", 0.165, 0.8363, 0.6141], ["Ga", 0.9996, 0.0005, 0.6123], ["Ga", 0.1645, 0.331, 0.6144], ["Ga", 0.3312, 0.6698, 0.617], ["Ga", 0.338, 0.166, 0.6163], ["Ga", 0.5007, 0.5019, 0.6172], ["Ga", 0.6634, 0.8282, 0.6172], ["Ga", 0.4975, 0.9961, 0.6151], ["Ga", 0.6685, 0.3332, 0.6165], ["Ga", 0.8387, 0.672, 0.62], ["Ga", 0.8328, 0.1671, 0.6155], ["N", 0.1638, 0.666, 0.6029], ["N", 0.3341, 0.0014, 0.601], ["N", 0.1723, 0.1678, 0.6012], ["N", 0.3322, 0.5025, 0.603], ["N", 0.4978, 0.8309, 0.6019], ["N", 0.5032, 0.3361, 0.6027], ["N", 0.669, 0.6635, 0.6031], ["N", 0.8286, 0.998, 0.602], ["N", 0.6649, 0.1641, 0.6021], ["N", 0.837, 0.5018, 0.6046], ["N", 0.9993, 0.8337, 0.6006], ["N", 0.0004, 0.3338, 0.6014], ["Ga", 0.1659, 0.6657, 0.5597], ["Ga", 0.3335, 0.0007, 0.5588], ["Ga", 0.1683, 0.1671, 0.5587], ["Ga", 0.3337, 0.501, 0.5597], ["Ga", 0.4998, 0.8328, 0.5594], ["Ga", 0.5007, 0.3342, 0.5597], ["Ga", 0.6678, 0.6661, 0.5602], ["Ga", 0.8315, 0.9994, 0.5592], ["Ga", 0.6664, 0.1663, 0.5593], ["Ga", 0.8345, 0.5013, 0.5608], ["Ga", 0.9991, 0.8323, 0.5587], ["Ga", 0.0001, 0.334, 0.5591], ["N", 0.0, 0.5, 0.5452], ["N", 0.1667, 0.8333, 0.5452], ["N", 0.0, 0.0, 0.5452], ["N", 0.1667, 0.3333, 0.5452], ["N", 0.3333, 0.6667, 0.5452], ["N", 0.3333, 0.1667, 0.5452], ["N", 0.5, 0.5, 0.5452], ["N", 0.6667, 0.8333, 0.5452], ["N", 0.5, 0.0, 0.5452], ["N", 0.6667, 0.3333, 0.5452], ["N", 0.8333, 0.6667, 0.5452], ["N", 0.8333, 0.1667, 0.5452], ["Ga", 0.0, 0.5, 0.5022], ["Ga", 0.1667, 0.8333, 0.5022], ["Ga", 0.0, 0.0, 0.5022], ["Ga", 0.1667, 0.3333, 0.5022], ["Ga", 0.3333, 0.6667, 0.5022], ["Ga", 0.3333, 0.1667, 0.5022], ["Ga", 0.5, 0.5, 0.5022], ["Ga", 0.6667, 0.8333, 0.5022], ["Ga", 0.5, 0.0, 0.5022], ["Ga", 0.6667, 0.3333, 0.5022], ["Ga", 0.8333, 0.6667, 0.5022], ["Ga", 0.8333, 0.1667, 0.5022], ["N", 0.1667, 0.6667, 0.4882], ["N", 0.3333, 1.0, 0.4882], ["N", 0.1667, 0.1667, 0.4882], ["N", 0.3333, 0.5, 0.4882], ["N", 0.5, 0.8333, 0.4882], ["N", 0.5, 0.3333, 0.4882], ["N", 0.6667, 0.6667, 0.4882], ["N", 0.8333, 1.0, 0.4882], ["N", 0.6667, 0.1667, 0.4882], ["N", 0.8333, 0.5, 0.4882], ["N", 0.0, 0.8333, 0.4882], ["N", 1.0, 0.3333, 0.4882], ["Ga", 0.1667, 0.6667, 0.4452], ["Ga", 0.3333, 1.0, 0.4452], ["Ga", 0.1667, 0.1667, 0.4452], ["Ga", 0.3333, 0.5, 0.4452], ["Ga", 0.5, 0.8333, 0.4452], ["Ga", 0.5, 0.3333, 0.4452], ["Ga", 0.6667, 0.6667, 0.4452], ["Ga", 0.8333, 1.0, 0.4452], ["Ga", 0.6667, 0.1667, 0.4452], ["Ga", 0.8333, 0.5, 0.4452], ["Ga", 0.0, 0.8333, 0.4452], ["Ga", 1.0, 0.3333, 0.4452], ["N", 0.0, 0.5, 0.4311], ["N", 0.1667, 0.8333, 0.4311], ["N", 0.0, 0.0, 0.4311], ["N", 0.1667, 0.3333, 0.4311], ["N", 0.3333, 0.6667, 0.4311], ["N", 0.3333, 0.1667, 0.4311], ["N", 0.5, 0.5, 0.4311], ["N", 0.6667, 0.8333, 0.4311], ["N", 0.5, 0.0, 0.4311], ["N", 0.6667, 0.3333, 0.4311], ["N", 0.8333, 0.6667, 0.4311], ["N", 0.8333, 0.1667, 0.4311], ["Ga", 0.0, 0.5, 0.3881], ["Ga", 0.1667, 0.8333, 0.3881], ["Ga", 0.0, 0.0, 0.3881], ["Ga", 0.1667, 0.3333, 0.3881], ["Ga", 0.3333, 0.6667, 0.3881], ["Ga", 0.3333, 0.1667, 0.3881], ["Ga", 0.5, 0.5, 0.3881], ["Ga", 0.6667, 0.8333, 0.3881], ["Ga", 0.5, 0.0, 0.3881], ["Ga", 0.6667, 0.3333, 0.3881], ["Ga", 0.8333, 0.6667, 0.3881], ["Ga", 0.8333, 0.1667, 0.3881], ["N", 0.1667, 0.6667, 0.3741], ["N", 0.3333, 1.0, 0.3741], ["N", 0.1667, 0.1667, 0.3741], ["N", 0.3333, 0.5, 0.3741], ["N", 0.5, 0.8333, 0.3741], ["N", 0.5, 0.3333, 0.3741], ["N", 0.6667, 0.6667, 0.3741], ["N", 0.8333, 1.0, 0.3741], ["N", 0.6667, 0.1667, 0.3741], ["N", 0.8333, 0.5, 0.3741], ["N", 0.0, 0.8333, 0.3741], ["N", 1.0, 0.3333, 0.3741], ["H", 0.3333, 1.0, 0.3517], ["H", 0.1667, 0.1667, 0.3517], ["H", 0.3333, 0.5, 0.3517], ["H", 0.5, 0.8333, 0.3517], ["H", 0.6667, 0.6667, 0.3517], ["H", 0.6667, 0.1667, 0.3517], ["H", 0.8333, 0.5, 0.3517], ["H", 0.0, 0.8333, 0.3517], ["H", 1.0, 0.3333, 0.3517], ["Ga", 0.9955, 0.4959, 0.0008], ["Ga", 0.1654, 0.8389, 0.0001], ["Ga", 0.9981, 0.999, 0.9986], ["Ga", 0.1684, 0.3389, 0.9969], ["Ga", 0.3338, 0.6631, 0.0021], ["Ga", 0.3332, 0.1675, 0.9994], ["Ga", 0.5022, 0.4958, 0.9973], ["Ga", 0.6702, 0.8357, 0.0023], ["Ga", 0.4952, 0.0003, 0.003], ["Ga", 0.6669, 0.3318, 0.0007], ["Ga", 0.8333, 0.6691, 0.9984], ["Ga", 0.8382, 0.1681, 0.0042], ["N", 0.1654, 0.6678, 0.0124], ["N", 0.3303, 0.0017, 0.0155], ["N", 0.1652, 0.1686, 0.0116], ["N", 0.338, 0.4984, 0.0138], ["N", 0.5003, 0.8335, 0.015], ["N", 0.5006, 0.3319, 0.014], ["N", 0.6641, 0.665, 0.0131], ["N", 0.8362, 1.0, 0.0153], ["N", 0.6667, 0.1648, 0.0149], ["N", 0.8309, 0.5009, 0.014], ["N", 0.9993, 0.8355, 0.0145], ["N", 0.005, 0.3365, 0.0154], ["Ga", 0.1661, 0.6672, 0.0565], ["Ga", 0.3322, 0.0005, 0.0576], ["Ga", 0.1662, 0.1672, 0.0557], ["Ga", 0.3343, 0.4986, 0.0565], ["Ga", 0.5002, 0.8333, 0.0577], ["Ga", 0.4999, 0.3334, 0.0567], ["Ga", 0.6659, 0.6652, 0.0564], ["Ga", 0.8345, 0.9997, 0.0578], ["Ga", 0.6665, 0.1669, 0.0577], ["Ga", 0.8328, 0.5007, 0.0568], ["Ga", 0.9995, 0.8337, 0.0568], ["Ga", 0.0023, 0.3347, 0.0575], ["N", 0.0, 0.5, 0.0711], ["N", 0.1667, 0.8333, 0.0711], ["N", 0.0, 0.0, 0.0711], ["N", 0.1667, 0.3333, 0.0711], ["N", 0.3333, 0.6667, 0.0711], ["N", 0.3333, 0.1667, 0.0711], ["N", 0.5, 0.5, 0.0711], ["N", 0.6667, 0.8333, 0.0711], ["N", 0.5, 0.0, 0.0711], ["N", 0.6667, 0.3333, 0.0711], ["N", 0.8333, 0.6667, 0.0711], ["N", 0.8333, 0.1667, 0.0711], ["Ga", 0.0, 0.5, 0.1141], ["Ga", 0.1667, 0.8333, 0.1141], ["Ga", 0.0, 0.0, 0.1141], ["Ga", 0.1667, 0.3333, 0.1141], ["Ga", 0.3333, 0.6667, 0.1141], ["Ga", 0.3333, 0.1667, 0.1141], ["Ga", 0.5, 0.5, 0.1141], ["Ga", 0.6667, 0.8333, 0.1141], ["Ga", 0.5, 0.0, 0.1141], ["Ga", 0.6667, 0.3333, 0.1141], ["Ga", 0.8333, 0.6667, 0.1141], ["Ga", 0.8333, 0.1667, 0.1141], ["N", 0.1667, 0.6667, 0.1282], ["N", 0.3333, 1.0, 0.1282], ["N", 0.1667, 0.1667, 0.1282], ["N", 0.3333, 0.5, 0.1282], ["N", 0.5, 0.8333, 0.1282], ["N", 0.5, 0.3333, 0.1282], ["N", 0.6667, 0.6667, 0.1282], ["N", 0.8333, 1.0, 0.1282], ["N", 0.6667, 0.1667, 0.1282], ["N", 0.8333, 0.5, 0.1282], ["N", 0.0, 0.8333, 0.1282], ["N", 1.0, 0.3333, 0.1282], ["Ga", 0.1667, 0.6667, 0.1712], ["Ga", 0.3333, 1.0, 0.1712], ["Ga", 0.1667, 0.1667, 0.1712], ["Ga", 0.3333, 0.5, 0.1712], ["Ga", 0.5, 0.8333, 0.1712], ["Ga", 0.5, 0.3333, 0.1712], ["Ga", 0.6667, 0.6667, 0.1712], ["Ga", 0.8333, 1.0, 0.1712], ["Ga", 0.6667, 0.1667, 0.1712], ["Ga", 0.8333, 0.5, 0.1712], ["Ga", 0.0, 0.8333, 0.1712], ["Ga", 1.0, 0.3333, 0.1712], ["N", 0.0, 0.5, 0.1852], ["N", 0.1667, 0.8333, 0.1852], ["N", 0.0, 0.0, 0.1852], ["N", 0.1667, 0.3333, 0.1852], ["N", 0.3333, 0.6667, 0.1852], ["N", 0.3333, 0.1667, 0.1852], ["N", 0.5, 0.5, 0.1852], ["N", 0.6667, 0.8333, 0.1852], ["N", 0.5, 0.0, 0.1852], ["N", 0.6667, 0.3333, 0.1852], ["N", 0.8333, 0.6667, 0.1852], ["N", 0.8333, 0.1667, 0.1852], ["Ga", 0.0, 0.5, 0.2282], ["Ga", 0.1667, 0.8333, 0.2282], ["Ga", 0.0, 0.0, 0.2282], ["Ga", 0.1667, 0.3333, 0.2282], ["Ga", 0.3333, 0.6667, 0.2282], ["Ga", 0.3333, 0.1667, 0.2282], ["Ga", 0.5, 0.5, 0.2282], ["Ga", 0.6667, 0.8333, 0.2282], ["Ga", 0.5, 0.0, 0.2282], ["Ga", 0.6667, 0.3333, 0.2282], ["Ga", 0.8333, 0.6667, 0.2282], ["Ga", 0.8333, 0.1667, 0.2282], ["N", 0.1667, 0.6667, 0.2423], ["N", 0.3333, 1.0, 0.2423], ["N", 0.1667, 0.1667, 0.2423], ["N", 0.3333, 0.5, 0.2423], ["N", 0.5, 0.8333, 0.2423], ["N", 0.5, 0.3333, 0.2423], ["N", 0.6667, 0.6667, 0.2423], ["N", 0.8333, 1.0, 0.2423], ["N", 0.6667, 0.1667, 0.2423], ["N", 0.8333, 0.5, 0.2423], ["N", 0.0, 0.8333, 0.2423], ["N", 1.0, 0.3333, 0.2423], ["H", 0.3333, 1.0, 0.2647], ["H", 0.1667, 0.1667, 0.2647], ["H", 0.3333, 0.5, 0.2647], ["H", 0.5, 0.8333, 0.2647], ["H", 0.6667, 0.6667, 0.2647], ["H", 0.6667, 0.1667, 0.2647], ["H", 0.8333, 0.5, 0.2647], ["H", 0.0, 0.8333, 0.2647], ["H", 1.0, 0.3333, 0.2647], ["Al", 0.0732, 0.5911, 0.8344], ["O", 0.2966, 0.8776, 0.9091], ["O", 0.3659, 0.6722, 0.9614], ["O", 0.3724, 0.1969, 0.6576], ["Sn", 0.2738, 0.2254, 0.8499], ["Al", 0.9888, 0.1481, 0.6695], ["O", 0.6217, 0.4079, 0.8215], ["O", 0.6727, 0.1936, 0.8092], ["Al", 0.8606, 0.298, 0.8158], ["O", 0.8478, 0.6983, 0.9597], ["Al", 0.4736, 0.9846, 0.8969], ["O", 0.5933, 0.4081, 0.9094], ["Al", 0.5166, 0.2789, 0.939], ["O", 0.1683, 0.5782, 0.916], ["O", 0.4061, 0.1629, 0.8419], ["O", 0.5617, 0.0097, 0.8634], ["O", 0.3699, 0.7397, 0.8702], ["O", 0.0095, 0.465, 0.6596], ["O", 0.0018, 0.0084, 0.6526], ["O", 0.6098, 0.8037, 0.8591], ["Al", 0.8373, 0.3289, 0.6765], ["Al", 0.2721, 0.5241, 0.9367], ["Al", 0.4908, 0.8253, 0.8356], ["Al", 0.4968, 0.8392, 0.9508], ["Sn", 0.7628, 0.1329, 0.8744], ["O", 0.5369, 0.2656, 0.7161], ["O", 0.5636, 0.0418, 0.7539], ["O", 0.8553, 0.4018, 0.9117], ["O", 0.1735, 0.1989, 0.887], ["O", 0.3758, 0.6474, 0.8175], ["O", 0.4143, 0.5647, 0.9129], ["O", 0.872, 0.0303, 0.8935], ["O", 0.4152, 0.4199, 0.7406], ["O", 0.996, 0.6858, 0.9176], ["O", 0.4563, 0.9768, 0.6551], ["Al", 0.1041, 0.1056, 0.7228], ["O", 0.8921, 0.2044, 0.843], ["O", 0.0998, 0.7148, 0.8635], ["Al", 0.4315, 0.8808, 0.7361], ["O", 0.4466, 0.9564, 0.9634], ["Al", 0.974, 0.7468, 0.8823], ["O", 0.2183, 0.4925, 0.7631], ["O", 0.2561, 0.0934, 0.7435], ["O", 0.0299, 0.9063, 0.9052], ["O", 0.9124, 0.71, 0.8069], ["O", 0.8111, 0.2856, 0.7484], ["Al", 0.7732, 0.9092, 0.7833], ["O", 0.7603, 0.9852, 0.7486], ["O", 0.85, 0.4639, 0.7044], ["O", 0.3543, 0.9507, 0.7059], ["O", 0.1412, 0.9105, 0.7945], ["Al", 0.7262, 0.7431, 0.8635], ["O", 0.1942, 0.2989, 0.8167], ["O", 0.9645, 0.1082, 0.7055], ["O", 0.6629, 0.2965, 0.9602], ["O", 0.6801, 0.304, 0.6564], ["O", 0.9475, 0.007, 0.7967], ["Al", 0.7381, 0.423, 0.889], ["O", 0.4, 0.4458, 0.8484], ["O", 0.0948, 0.953, 0.7035], ["O", 0.8195, 0.581, 0.8694], ["O", 0.2571, 0.2577, 0.7048], ["Al", 0.5811, 0.2423, 0.8349], ["O", 0.6922, 0.281, 0.8661], ["O", 0.312, 0.6854, 0.6585], ["O", 0.6639, 0.6941, 0.9006], ["Sn", 0.5174, 0.1442, 0.6809], ["O", 0.5327, 0.8692, 0.9139], ["Al", 0.5624, 0.5434, 0.9223], ["Al", 0.2898, 0.8292, 0.6746], ["Al", 0.3277, 0.9949, 0.9415], ["O", 0.6901, 0.4782, 0.7543], ["Al", 0.9939, 0.6154, 0.7218], ["O", 0.6353, 0.7992, 0.6559], ["O", 0.1613, 0.8813, 0.9601], ["O", 0.0256, 0.7691, 0.7416], ["Al", 0.0633, 0.199, 0.7898], ["Al", 0.0218, 0.8731, 0.6698], ["O", 0.896, 0.4716, 0.8238], ["Al", 0.1539, 0.5295, 0.6868], ["Al", 0.5847, 0.0269, 0.7922], ["O", 0.6049, 0.6582, 0.7169], ["O", 0.4677, 0.7617, 0.7583], ["O", 0.9718, 0.2946, 0.7886], ["O", 0.9892, 0.5463, 0.7577], ["Al", 0.3778, 0.6118, 0.7795], ["O", 0.6525, 0.9246, 0.8066], ["O", 0.1325, 0.4894, 0.8496], ["Sn", 0.8292, 0.0215, 0.9368], ["Al", 0.8059, 0.2879, 0.9436], ["Al", 0.02, 0.7018, 0.7783], ["O", 0.8823, 0.7148, 0.6583], ["O", 0.5203, 0.4621, 0.9574], ["Al", 0.629, 0.8076, 0.7368], ["Al", 0.9961, 0.8276, 0.941], ["Al", 0.0111, 0.3991, 0.7548], ["O", 0.9072, 0.84, 0.8581], ["O", 0.1508, 0.6829, 0.6999], ["Al", 0.0098, 0.9026, 0.8176], ["O", 0.6654, 0.8743, 0.9617], ["Al", 0.5055, 0.726, 0.8909], ["Al", 0.1967, 0.9199, 0.7315], ["O", 0.1686, 0.86, 0.6546], ["O", 0.6836, 0.6455, 0.832], ["Al", 0.2685, 0.8649, 0.795], ["O", 0.7069, 0.749, 0.7653], ["O", 0.3609, 0.16, 0.9595], ["O", 0.8656, 0.1916, 0.6556], ["O", 0.7374, 0.1353, 0.9181], ["Al", 0.2233, 0.7176, 0.8891], ["O", 0.9672, 0.9799, 0.9572], ["O", 0.1858, 0.3796, 0.9583], ["O", 0.4725, 0.1227, 0.9169], ["O", 0.12, 0.2246, 0.7529], ["O", 0.1485, 0.6876, 0.8027], ["Al", 0.2637, 0.4759, 0.8337], ["Al", 0.3849, 0.2565, 0.7313], ["O", 0.4581, 0.4859, 0.6577], ["Al", 0.3191, 0.3206, 0.6697], ["O", 0.1574, 0.2948, 0.6551], ["Al", 0.5929, 0.5608, 0.7525], ["Al", 0.7304, 0.1162, 0.7339], ["O", 0.4867, 0.5366, 0.7865], ["Al", 0.722, 0.3715, 0.7327], ["O", 0.5306, 0.8475, 0.7084], ["O", 0.4271, 0.9238, 0.8124], ["O", 0.8589, 0.1795, 0.9639], ["Sn", 0.4946, 0.6698, 0.6828], ["Al", 0.5311, 0.5036, 0.8204], ["Al", 0.0294, 0.0271, 0.8796], ["Al", 0.0022, 0.5421, 0.9282], ["O", 0.1101, 0.0351, 0.8438], ["O", 0.9553, 0.455, 0.9615], ["O", 0.7031, 0.1717, 0.6991], ["O", 0.286, 0.8591, 0.7565], ["O", 0.0682, 0.4021, 0.7168], ["Al", 0.2401, 0.4014, 0.7318], ["O", 0.3077, 0.5257, 0.6996], ["Al", 0.7919, 0.5613, 0.8278]]}, "definitions": "The barrier for holes is the channel's valence edge less the insulator's, and that for electrons is the insulator's conduction edge less the channel's. By our own rule, the glass's valence edge passes over one filled level for every 20 anions, which in oxides usually puts it 0.2 to 0.7 eV under the highest, and with nitrogen can put it further. Its conduction edge passes over up to as many empty levels that are spread over fewer than ten atoms.", "run_times": ["r²SCAN and HSE06 on the channel's crystal (4 atoms): 11 s on 16 vCPUs (Intel Xeon).", "melt, quench and vibrations of the glass with PET-MAD, 6 runs (125 atoms): 1,728 to 5,541 s each on 4 vCPUs (AMD EPYC, Intel Xeon).", "r²SCAN relaxation of the glass in the DFT code, 6 runs (125 atoms): 141 to 239 s each on 16 vCPUs (AMD EPYC).", "levels of the glass in the DFT code, once with HSE06 and twice with dielectric-dependent PBE0, 6 runs (125 atoms): 172 to 336 s each on 16 vCPUs (AMD EPYC, Intel Xeon).", "melt and quench of the insulator on the channel with PET-MAD, 10 runs (307 atoms): 1,553 to 4,521 s each on 16 vCPUs (AMD EPYC).", "r²SCAN relaxation of the stack in the DFT code, 10 runs (397 atoms): 429 to 1,533 s each on 16 vCPUs (AMD EPYC, Intel Xeon)."]}